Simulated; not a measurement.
{"formula": "MgCo4(P2O7)4", "space_group": "P1", "property": "band gap", "method": {"name": "HSE06, without phonons or spin–orbit coupling", "program": "dft", "known_error": "In our tests on 44 magnetic insulators of 3d metals, HSE06 missed the measured gap, mostly an edge of absorption, by 0.7 eV on average, and was usually too wide."}, "notes": ["The least direct gap is taken within one spin.", "HSE06 can hold up moments and open a false gap in a compound that is really a metal, as many with one d electron or a mixed valence are.", "Coordinates of k are in the reciprocal axes of the conventional cell.", "The remaining notes are on the crystal's structure and ground state.", "r²SCAN+U can choose the wrong magnetic order, or give one to a crystal that really has none."], "caution": "Some of these results are doubtful; see the notes after them.", "structure": {"cell": {"a": 6.72, "b": 7.9, "c": 9.282, "alpha": 90.02, "beta": 108.95, "gamma": 90.52}, "sites": [["Mg", "1a", -0.0022, -0.0059, -0.0009], ["Co", "1a", 0.448, 0.8921, 0.5337], ["Co", "1a", 0.4566, 0.845, 0.0348], ["Co", "1a", 0.889, 0.3495, 0.5404], ["Co", "1a", 0.8864, 0.3914, 0.047], ["P", "1a", 0.1006, 0.1382, 0.3384], ["P", "1a", 0.1198, 0.5795, 0.8375], ["P", "1a", 0.2277, 0.6651, 0.2489], ["P", "1a", 0.234, 0.0764, 0.7446], ["P", "1a", 0.6412, 0.5381, 0.2429], ["P", "1a", 0.6393, 0.2026, 0.7389], ["P", "1a", 0.696, 0.0213, 0.3378], ["P", "1a", 0.7132, 0.7087, 0.8272], ["O", "1a", 0.0263, 0.1631, 0.6833], ["O", "1a", 0.0287, 0.5627, 0.2036], ["O", "1a", 0.0493, 0.176, 0.168], ["O", "1a", 0.0866, 0.2899, 0.4316], ["O", "1a", 0.0899, 0.5108, 0.6818], ["O", "1a", 0.0984, 0.449, 0.9514], ["O", "1a", 0.2218, 0.8093, 0.1343], ["O", "1a", 0.2479, 0.0135, 0.9062], ["O", "1a", 0.2644, 0.9293, 0.6486], ["O", "1a", 0.2681, 0.7304, 0.4108], ["O", "1a", 0.3155, 0.0544, 0.3933], ["O", "1a", 0.3315, 0.6768, 0.8963], ["O", "1a", 0.4039, 0.532, 0.2425], ["O", "1a", 0.4134, 0.2174, 0.7598], ["O", "1a", 0.5717, 0.7142, 0.6617], ["O", "1a", 0.5671, 0.0222, 0.1652], ["O", "1a", 0.643, 0.0331, 0.6599], ["O", "1a", 0.6391, 0.8721, 0.4216], ["O", "1a", 0.6634, 0.7082, 0.1704], ["O", "1a", 0.6793, 0.3494, 0.6483], ["O", "1a", 0.6741, 0.3913, 0.1458], ["O", "1a", 0.6819, 0.1961, 0.3968], ["O", "1a", 0.6948, 0.5387, 0.8933], ["O", "1a", 0.7021, 0.8607, 0.9277], ["O", "1a", 0.7812, 0.5321, 0.4074], ["O", "1a", 0.7983, 0.194, 0.9003], ["O", "1a", 0.9355, -0.008, 0.3474], ["O", "1a", 0.9539, 0.7302, 0.8278]], "relaxed_in": "r²SCAN+U (U = 2.3 eV on Co)", "starting_structure": "a calculated one from the Materials Project"}, "values": {"band_gap_eV": 0.5, "gap_type": "indirect", "valence_top_at": "zone-boundary point k = (−0.5, 0.5, 0.5)", "conduction_bottom_at": "zone-boundary point k = (0.5, 0, 0)", "least_direct_gap_eV": 0.58, "least_direct_gap_at": "zone-boundary point k = (0.5, 0, 0)", "sizes_of_the_largest_moments_within_atomic_spheres_μB": {"Co": 3.14, "O": 0.12}}, "ground_state": {"method": "r²SCAN+U", "program": "dft", "energy_above_hull_meV_per_atom": 106, "band_gap_eV": 0.07, "magnetic_order": "ferrimagnetic", "kind_of_order_is_decided_in_this_method": false}, "notes_on_the_results": {"notes": ["Those differ slightly, which adds to the error of any difference between the runs, and can by itself fail a check.", "Both edges belong to the majority spin.", "The remaining notes are on the crystal's structure and ground state.", "The magnetic order is undecided, since the lowest states are too close to rank with confidence."]}, "run_times": {"this_property": ["HSE06 single point with band energies, 2 runs (41 atoms, 18 k-points, bands at 7 k-points, spin-polarised): 42 to 45 min each on 16 vCPUs (Intel Xeon).", "PBEsol+U single point, 2 runs (41 atoms, 8 k-points, spin-polarised): 2.8 to 4.6 min each on 4 vCPUs (Intel Xeon).", "PBEsol+U search for the lowest filling of the orbitals (41 atoms, 8 k-points, spin-polarised, light settings): 17 min on 4 vCPUs (Intel Xeon).", "PBEsol+U single point, 3 runs (41 atoms, 8 k-points, spin-polarised): 41 to 66 s each on 4 vCPUs (Intel Xeon), summing to 2.7 min.", "HSE06 single point with band energies (41 atoms, 18 k-points, bands at 7 k-points, spin-polarised): 7.6 min on 16 vCPUs (Intel Xeon).", "Together these used 27 vCPU-hours."]}}